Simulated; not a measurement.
{"formula": "K3Cr(O2)4", "space_group": "I-42m", "property": "electric field gradients and quadrupole couplings", "method": {"name": "r²SCAN", "program": "dft", "known_error": "In our tests on 74 crystals, none a known magnet or with a U, 83 quadrupole couplings lay typically 10% from the measured ones, but small ones can be far off, and in four salts with nearly degenerate d orbitals Fe's Mössbauer splittings were mostly 1.6 to 3 times too large."}, "notes": ["The gradients are for atoms at rest. Vzz is the tensor's principal value of largest size. A coupling is the size of eQVzz/h, for the isotope's tabulated quadrupole moment Q (Stone, IAEA, INDC(NDS)-0833, 2021). A site's number counts its element's sites in the structure's order.", "The gradients are those of the magnetic state, whose order, uneven filling of the orbitals or slight distortion can give a site a gradient or an asymmetry that the structure's symmetry forbids. Where it makes a site's atoms differ, the largest is given. An NQR line leaves out the hyperfine field of that order, which would split it.", "The remaining notes are on the crystal's structure and ground state.", "r²SCAN can choose the wrong magnetic order, or give one to a crystal that really has none."], "caution": "Some of these results are doubtful; see the notes after them.", "values": {"sites": {"K1": {"Vzz_1e21_V_per_m2": 0.59, "asymmetry": 0.0, "Vzz_axis": "along c", "isotope": "39K", "quadrupole_coupling_size_MHz": 0.861, "highest_NQR_line_MHz": 0.431}, "K2": {"Vzz_1e21_V_per_m2": 3.07, "asymmetry": 0.0, "Vzz_axis": "along c", "isotope": "39K", "quadrupole_coupling_size_MHz": 4.48, "highest_NQR_line_MHz": 2.24}, "Cr": {"Vzz_1e21_V_per_m2": -1.41, "asymmetry": 0.0, "isotope": "53Cr", "quadrupole_coupling_size_MHz": 5.11, "highest_NQR_line_MHz": 2.55}, "O1": {"Vzz_1e21_V_per_m2": 25.2, "asymmetry": 0.82, "isotope": "17O", "quadrupole_coupling_size_MHz": 15.6, "highest_NQR_line_MHz": 4.25}, "O2": {"Vzz_1e21_V_per_m2": 27.8, "asymmetry": 0.65, "isotope": "17O", "quadrupole_coupling_size_MHz": 17.2, "highest_NQR_line_MHz": 4.82}}}, "structure": {"cell": {"a": 6.698, "c": 7.547}, "sites": [["K", "2a", 0, 0, 0], ["K", "4d", 0, 0.5, 0.25], ["Cr", "2b", 0, 0, 0.5], ["O", "8i", 0.1335, 0.1335, 0.3183], ["O", "8i", 0.2055, 0.2055, 0.485]], "relaxed_in": "r²SCAN", "starting_structure": "a measured one from the Crystallography Open Database"}, "ground_state": {"method": "r²SCAN", "program": "dft", "energy_above_hull_meV_per_atom": 220, "magnetic_order": "ferromagnetic", "kind_of_order_is_decided_in_this_method": false}, "notes_on_the_results": {"notes": ["Where the asymmetry is near 1, Vzz's sign and axis say little.", "The remaining notes are on the crystal's structure and ground state.", "The magnetic order is undecided, since the lowest states are too close to rank with confidence.", "The gap depends on the order: in r²SCAN and on the same k-points, another state, with opposed spins and no net moment, has a gap that is 0.07 eV wider.", "Without a U, the gap in r²SCAN of a compound with moments on an open d shell can be several times too narrow."]}, "run_times": {"this_property": ["r²SCAN single point with electric field gradients (12 atoms, 6×6×6 k-mesh, spin-polarised): 32 s on 4 vCPUs (AMD EPYC)."]}}